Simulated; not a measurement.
{"formula": "SrLa5Mg4", "space_group": "P4/mmm", "property": "orbital make-up of the electronic states", "method": {"name": "r²SCAN, with Löwdin's projections of the states", "program": "our DFT code", "known_error": "In our tests on 61 crystals, our DFT code and VASP agreed within 0.05 eV on a centre and 1 point on a share nine times in ten, but another choice of orbitals often changes a share by 10 to 60% of itself, and typically moves a centre by 0.1 eV, or by 0.3 for an early metal's d and 0.7 for a metal's p."}, "notes": ["Our DFT code projects the states on free atoms' orbitals, made orthogonal by Löwdin's method, and our own script averages over energy, so counts and shares are approximate.", "A shell's centre is the mean energy of the middle 80% of its filled states, over all its element's atoms, and its marks are the means around their 10% and 90% points. Its count includes its share of the bonds, so a formally empty shell has one too.", "Energies are from the Fermi level, and states are counted down to −12 eV, or −17 for La 5d. A shell may have gaps between its marks, so its centre is a mean and needn't be a level. Weight in a distant band can pull a mark far out, and the centre too.", "Densities of states are of both spins, and are converged to about 5%, except beside narrow peaks and in dips. Those at the Fermi level are averaged over about 0.1 eV, so beside a steep edge they take in its tail.", "The rest of the states lies in shells that aren't named, such as most elements' outer s, or in no orbital, as between the atoms. Most metals' empty p shells aren't projected on, so their neighbours' counts and shares take in part of that weight.", "The empty d shell of Sr is projected on for the shares, and not for the counts.", "The d shells of Sr and La are wide enough to take in part of the neighbours' states, so their weight in the filled states and at the Fermi level can be too high.", "The f shell of La is empty in the free atom, so its count is mixed in from other states, and its weight in the filled states and at the Fermi level depends much on the projection.", "The remaining notes are on the crystal's structure and ground state.", "r²SCAN can give a metal moments that are too large, or that the real one lacks, and can choose the wrong order."], "structure": {"cell": {"a": 3.997, "c": 21.663}, "sites": [["Sr", "1a", 0, 0, 0], ["La", "1d", 0.5, 0.5, 0.5], ["La", "2h", 0.5, 0.5, 0.1374], ["La", "2h", 0.5, 0.5, 0.3161], ["Mg", "2g", 0, 0, 0.2265], ["Mg", "2g", 0, 0, 0.4077]], "relaxed_in": "r²SCAN", "starting_structure": "a calculated one from the Alexandria database"}, "values": {"filled_shells": {"La 5d": {"electrons_per_atom": 2.7, "centre_eV": -1.0, "lower_mark_eV": -2.6, "upper_mark_eV": -0.2}, "La 4f": {"electrons_per_atom": 0.1, "centre_eV": -0.6, "lower_mark_eV": -1.7, "upper_mark_eV": -0.1}}, "states_at_the_fermi_level_per_eV_per_atom": 0.8, "mean_states_per_eV_per_atom_in_ranges_from_the_fermi_level": {"−1.5 to 0 eV": 0.99, "−0.3 to 0 eV": 0.97, "0 to 0.3 eV": 1.09, "0 to 1.5 eV": 1.33}, "shares_at_the_fermi_level_percent": {"La 5d": 72, "La 4f": 6, "Sr 4d": 5, "the rest": 17}, "states_at_the_fermi_level_per_eV_per_atom_of_its_element": {"Sr 4d": 0.38, "La 5d": 1.15, "La 4f": 0.093}}, "ground_state": {"method": "r²SCAN", "program": "our DFT code", "energy_above_hull_meV_per_atom": 34, "magnetic_order": "antiferromagnetic"}, "notes_on_the_results": {"notes": ["Within 1.5 eV of the Fermi level the density of states, per eV and atom and averaged over about 0.1 eV, is highest (2.89) at the upper end of that range. Within 1.5 eV of the Fermi level it is lowest (0.39) at the lower end of that range."]}, "run_times": {"this_property": ["Our DFT code, r²SCAN single point with density of states, 8 runs (20 atoms, 867-point k-mesh for the density of states, spin-polarised): from 3.4 min (243 k-points) to 9.3 min (588 k-points) on 16 vCPUs (AMD EPYC), summing to 44 min.", "Of these, the runs added for the analysis of the shells (methods run: r²SCAN) used 6.1 vCPU-hours.", "Of these, the runs added for the analysis of the Fermi level (methods run: r²SCAN) used 5.6 vCPU-hours.", "A calculation may also rest on runs that weren't added for it."]}}